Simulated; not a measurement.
{"formula": "MgNi2IrO6", "space_group": "R3", "property": "band gap", "method": {"name": "HSE06, without phonons or spin–orbit coupling", "program": "dft", "known_error": "In our tests on 44 magnetic insulators of 3d metals, HSE06 missed the measured gap, mostly an edge of absorption, by 0.7 eV on average, and was usually too wide."}, "notes": ["The least direct gap is taken within one spin.", "HSE06's band edges were sought on its k-mesh, at points where the ground state's bands lie at or near their edges, and where its own levels pointed to a narrower gap. So a place that symmetry doesn't fix is usually taken from those bands, and is only rough.", "HSE06 with spin–orbit coupling isn't set up here for magnets.", "Spin–orbit coupling, which is left out, may change this gap.", "An atomic sphere holds only a third to three quarters of a 4d or 5d ion's spin.", "Coordinates of k are in the reciprocal axes of the conventional cell.", "The remaining notes are on the crystal's structure and ground state.", "The ground state's two gaps alone don't show whether spin–orbit coupling has inverted the bands.", "The magnetic orders were compared without spin–orbit coupling, which is strong on Ir, and can change which is lowest.", "r²SCAN+U can choose the wrong magnetic order, or give one to a crystal that really has none."], "caution": "Some of these results are doubtful; see the notes after them.", "values": {"band_gap_eV": 0.87, "gap_type": "indirect", "valence_top_at": "near k = (0, 0, 0.24)", "conduction_bottom_at": "zone-boundary point k = (0.5, 0, 0.5)", "least_direct_gap_eV": 1.05, "least_direct_gap_at": "near k = (0, 0.43, 0.74)", "band_gap_with_spin_orbit_eV": null, "sizes_of_the_largest_moments_within_atomic_spheres_μB": {"Ni": 1.63, "Ir": 1.14, "O": 0.17}}, "structure": {"cell": {"a": 5.07, "c": 13.724}, "sites": [["Mg", "3a", 0, 0, 0], ["Ni", "3a", 0, 0, 0.2034], ["Ni", "3a", 0, 0, 0.7083], ["Ir", "3a", 0, 0, 0.5094], ["O", "9b", 0.0074, 0.3596, 0.7725], ["O", "9b", 0.0379, 0.6679, 0.2681]], "relaxed_in": "r²SCAN+U (U = 2.4 eV on Ni)", "starting_structure": "a calculated one from the Alexandria database"}, "ground_state": {"method": "r²SCAN+U", "program": "dft", "energy_above_hull_meV_per_atom": 37, "band_gap_eV": 0.32, "band_gap_with_spin_orbit_eV": 0.2, "magnetic_order": "ferrimagnetic"}, "notes_on_the_results": {"notes": ["Both edges belong to the majority spin.", "HSE06 can hold up moments and open a false gap in a compound of a 4d or 5d metal that is really a metal, as many ruthenates and molybdates are."]}, "run_times": {"this_property": ["HSE06 single point with band energies, 2 runs (10 atoms, 4×4×4 k-mesh, bands at 5 k-points, spin-polarised): 39 to 46 s each on 16 vCPUs (AMD EPYC).", "PBEsol+U single point, 5 runs (10 atoms, 3×3×3 k-mesh, spin-polarised): 6 to 11 s each on 4 vCPUs (AMD EPYC), summing to 41 s.", "PBEsol+U search for the lowest filling of the orbitals (10 atoms, 3×3×3 k-mesh, spin-polarised, light settings): 12 s on 4 vCPUs (AMD EPYC).", "Together these used 26 vCPU-minutes."]}}